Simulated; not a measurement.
{"formula": "Cs2ScBr5", "space_group": "I4mm", "property": "refractive index and optical absorption", "method": {"name": "r²SCAN+rVV10 by independent particles, moved to HSE06's gap, without excitons, local fields, phonons or spin–orbit coupling", "program": "dft", "known_error": "In our tests on 54 crystals with direct gaps over 1.2 eV, it missed the refractive index measured below the gap by 3% on average, while Abbe numbers were about a quarter too high, and absorption near the edge was often only half the measured."}, "notes": ["The onsets rest on HSE06's gap, which is too narrow in such halides, and leave out excitons, which lower a real edge and so take back part of that error. In our tests on five, that gap lay from 1.5 eV under the measured edge of absorption to 0.3 above it.", "The remaining notes are on the crystal's structure and ground state.", "The gap of a halide in r²SCAN+rVV10 is typically 25 to 35% too narrow, by our tests."], "caution": "Some of these results are doubtful; see the notes after them.", "values": {"refractive_index_at_long_wavelengths": 1.73, "electronic_permittivity": 3.0, "refractive_index_at_589_nm": 1.77, "refractive_index_at_589_nm_by_polarisation": {"across c": 1.77, "along c": 1.76}, "birefringence_at_long_wavelengths": 0.017, "birefringence_at_589_nm": 0.019, "abbe_number": 28, "onset_of_direct_absorption_at_1_per_μm_eV": 4.96, "onset_above_band_gap_eV": 0.13, "onset_of_direct_absorption_at_10_per_μm_eV": 5.12, "direct_absorption_at_589_nm_per_μm": 0, "efficiency_of_an_ideal_solar_cell_0.5_μm_thick_by_direct_absorption_percent": 0.0}, "structure": {"cell": {"a": 7.965, "c": 9.982}, "sites": [["Cs", "4b", 0, 0.5, 0], ["Sc", "2a", 0, 0, 0.2071], ["Br", "2a", 0, 0, 0.9606], ["Br", "8c", 0.2278, 0.2278, 0.2556]], "relaxed_in": "r²SCAN+rVV10", "starting_structure": "a calculated one from the Alexandria database"}, "ground_state": {"method": "r²SCAN+rVV10", "program": "dft", "energy_above_hull_meV_per_atom": 65, "magnetic_order": "none"}, "notes_on_the_results": {"notes": ["Every transition is moved up by 0.97 eV, which makes the least direct gap 4.83 eV, as in HSE06. That is also its band gap.", "The transition across r²SCAN+rVV10's least direct gap, at Γ, is forbidden or nearly so: its Kane energy 2|p|²/m is under 0.01 eV. The first transition at that point whose mean Kane energy is 1 eV or more lies 0.26 eV higher.", "Some polarisation reaches 1 per μm at 4.94 eV, and at 5.04 eV all of them do, a spread of 0.11 eV. By axis, it is first reached at 4.94 eV across c and 5.04 eV along c.", "Up to 12 eV, the mean ε₂, smoothed by 0.1 eV, has 5 peaks, of which the lowest in energy and the most prominent are 3.1 at 5.7 eV, 2.7 at 6.6 eV, 3.1 at 7.9 eV and 3.4 at 8.4 eV.", "Spin–orbit coupling, which is left out, narrows the band gap by 0.06 eV, and may move the onsets by as much.", "The remaining notes are on the crystal's structure and ground state.", "Another structure of this formula, one from Alexandria in space group P4/mmm, lies 29 meV per atom below the crystal."]}, "run_times": {"this_property": ["HSE06 single point with band energies (8 atoms, 16 k-points, bands at 2 k-points): 12 s on 16 vCPUs (Intel Xeon).", "r²SCAN+rVV10 single point with independent-particle optics (8 atoms, 75 k-points, 91 bands, k·p interpolation between the k-points): 50 s on 4 vCPUs (Intel Xeon).", "r²SCAN+rVV10 single point with independent-particle optics (8 atoms, 75 k-points, 1 k-point for the optics, 30 empty bands): 33 s on 4 vCPUs (Intel Xeon).", "Together these used 8.7 vCPU-minutes."]}}